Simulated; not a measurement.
{"formula": "Tl2CuRhBr6", "space_group": "Fm-3m", "property": "relaxed structure and formation energy", "method": {"name": "r²SCAN+rVV10", "program": "our DFT code"}, "notes": ["A learned potential took the relaxation's first steps, and DFT finished it. No distortion of lower symmetry was looked for, except any that an order of spins or orbitals brings, so the crystal may be unstable against one.", "The values with spin–orbit coupling rest on a further run, with no atom moved. All the others leave it out. In our tests on six compounds, our DFT code and VASP differed by 0.01 eV per atom on average in the coupling's effect on the formation energy.", "The hull is built from a list of measured and predicted phases of these elements, in the same method. Most of those were relaxed by a learned potential and then loosely by DFT, which in a few left the potential's cell as it was.", "In our tests the cohesive energies of 22 transition metals missed by 0.4 eV per atom on average, and a compound carries its elements' errors in proportion.", "Without spin–orbit coupling, which lowers free atoms of Tl, Pb, Bi and Po, the cohesive energy is too high.", "The formation energy is relative to hcp Tl, fcc Cu, fcc Rh and solid Br₂.", "Our list of phases has no other structure of this formula, so none was compared.", "r²SCAN binds monovalent Cu in halides too weakly against divalent Cu and the metal, by 0.3 to 0.5 eV for each Cu atom in our tests against measurement. So it makes the real CuCl, CuBr and CuI unstable, and halides with less Cu too stable.", "r²SCAN+rVV10 puts Cu's and Ag's filled d levels too high, so such a compound's gap is typically 1 to 2 eV too narrow, and can close."], "caution": "Some of these results are doubtful; see the notes after them.", "structure": {"cell": {"a": 10.162}, "sites": [["Tl", "8c", 0.25, 0.25, 0.25], ["Cu", "4a", 0, 0, 0], ["Rh", "4b", 0.5, 0.5, 0.5], ["Br", "24e", 0.2533, 0, 0]], "relaxed_in": "r²SCAN+rVV10", "before_relaxation": {"source": "a calculated one from the Open Quantum Materials Database", "space_group": "Fm-3m", "cell": {"a": 10.331}, "sites": [["Tl", "8c", 0.25, 0.25, 0.25], ["Cu", "4a", 0, 0, 0], ["Rh", "4b", 0.5, 0.5, 0.5], ["Br", "24e", 0.2543, 0, 0]]}}, "values": {"formation_energy_eV_per_atom": -0.638, "energy_above_hull_meV_per_atom": 46, "cohesive_energy_eV_per_atom": 2.99, "band_gap_eV": 0.31, "gap_is_direct": false, "least_direct_gap_eV": 0.41, "density_g_per_cm3": 6.68, "volume_Å3_per_atom": 26.23, "magnetic_order": "none", "formation_energy_with_spin_orbit_eV_per_atom": -0.598, "band_gap_with_spin_orbit_eV": 0.26, "least_direct_gap_with_spin_orbit_eV": 0.29, "dimensions_of_bonding": 3, "is_polar": false, "nearest_neighbours_Å": {"Rh–Br": 2.51, "Cu–Br": 2.57, "Tl–Br": 3.59}, "neighbours": {"Tl": "12 Br at 3.59 Å [TlBr₁₂ cuboctahedron]", "Cu": "6 Br at 2.57 Å [CuBr₆ octahedron]", "Rh": "6 Br at 2.51 Å [RhBr₆ octahedron]", "Br": "1 Rh at 2.51 Å, 1 Cu at 2.57 Å (Rh–Br–Cu 180°) and 4 Tl at 3.59 Å"}, "lowest_mixture_of_other_formulas": [{"formula": "Tl3Rh2Br9", "space_group": "P6_3/mmc", "share_of_atoms": 0.7, "formation_energy_eV_per_atom": -0.737, "structure_is_by_analogy": true}, {"formula": "Tl2CuBr3", "space_group": "Pnnm", "share_of_atoms": 0.15, "formation_energy_eV_per_atom": -0.763, "structure_is_by_analogy": true}, {"formula": "Cu3Br4", "space_group": "P-43m", "share_of_atoms": 0.131, "formation_energy_eV_per_atom": -0.405, "structure_is_from": "OQMD"}, {"formula": "Cu", "share_of_atoms": 0.019}], "energy_above_that_mixture_meV_per_atom": 46}, "notes_on_the_results": {"notes": ["With a gap as narrow as this crystal's, r²SCAN+rVV10 can put the wrong valley lowest, as it does in Ge.", "Through its 12 Br, Tl shares faces with 6 Tl, 4 Cu and 4 Rh, and corners with 12 Tl. Through its 6 Br, Cu shares faces with 8 Tl, and corners with 6 Rh. Through its 6 Br, Rh shares faces with 8 Tl, and corners with 6 Cu.", "No moments survive from a start with parallel spins.", "The band gap is indirect, from L to X. The least direct gap lies at X.", "Spin–orbit coupling changes the gap by at most a third, and on average narrows the direct gaps by under a third of the least one, so the bands are taken not to be inverted by it."], "on_the_method": {"known_error": "On compounds with a large volume per atom in our tests, it missed measured formation enthalpies by 0.06 eV per atom and volumes by 1.7% on average. Its competing phases and elements may have used any of our builds. Put on one zero, their energies agreed within 0.13 meV per atom in nine of ten, but about one magnetic run in fifty ended in another state."}}, "run_times": {"relaxation_and_ground_state": ["The learned potential PET-MAD, first guess at the structure, which DFT may not use (10 atoms): 11 s on 4 vCPUs (AMD EPYC).", "Our DFT code, r²SCAN+rVV10 single point, 5 runs (10 atoms): from 6 s (4×4×4 k-mesh, light settings) to 18 s (6×6×6 k-mesh) on 4 vCPUs (Intel Xeon), summing to 59 s.", "Our DFT code, r²SCAN+rVV10 relaxation (10 atoms, 4×4×4 k-mesh, 5 steps): 15 s on 4 vCPUs (Intel Xeon).", "Our DFT code, r²SCAN+rVV10 relaxation (10 atoms, 6×6×6 k-mesh, 2 steps): 8 s on 16 vCPUs (Intel Xeon).", "Our DFT code, r²SCAN+rVV10 single point with band energies, 4 runs (10 atoms, 5×5×5 k-mesh): from 12 s (bands at 32 k-points) to 22 s (bands at 20 k-points) on 4 vCPUs (Intel Xeon), summing to 64 s.", "Our DFT code, r²SCAN+rVV10+SOC single point with band energies, 2 runs (10 atoms, 4×4×4 k-mesh): 7 s (bands at 8 k-points) and 10 s (with a search for the band edges over many further k-points) on 16 vCPUs (Intel Xeon).", "Together these used 17 vCPU-minutes."]}}